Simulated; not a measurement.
{"formula": "Cu3Ag", "space_group": "P-1", "property": "electric field gradients and quadrupole couplings", "method": {"name": "r²SCAN", "program": "dft", "known_error": "In our tests on 74 crystals, 83 quadrupole couplings of various elements lay typically 10% from the measured ones, and within 25% four times in five, though small ones can be far off."}, "notes": ["The gradients are for atoms at rest. Vzz is the tensor's principal value of largest size. A coupling is the size of eQVzz/h, for the isotope's tabulated quadrupole moment Q (Stone, IAEA, INDC(NDS)-0833, 2021). A site's number counts its element's sites in the structure's order."], "caution": "Some of these results are doubtful; see the notes after them.", "values": {"sites": {"Cu1": {"Vzz_1e21_V_per_m2": -0.42, "asymmetry": 0.97, "Vzz_axis": "at 37° to its shortest bond (to Cu)", "isotope": "63Cu", "quadrupole_coupling_size_MHz": 2.21, "highest_NQR_line_MHz": 1.27}, "Cu2": {"Vzz_1e21_V_per_m2": 0.22, "asymmetry": 0.03, "Vzz_axis": "at 79° to its shortest bond (to Cu)", "isotope": "63Cu", "quadrupole_coupling_size_MHz": 1.17, "highest_NQR_line_MHz": 0.585}, "Cu3": {"Vzz_1e21_V_per_m2": 0.63, "asymmetry": 0.53, "Vzz_axis": "at 54° to its shortest bond (to Cu)", "isotope": "63Cu", "quadrupole_coupling_size_MHz": 3.34, "highest_NQR_line_MHz": 1.74}, "Ag": {"Vzz_1e21_V_per_m2": -0.45, "asymmetry": 0.5}}}, "structure": {"cell": {"a": 4.556, "b": 4.567, "c": 5.275, "alpha": 90.26, "beta": 106.59, "gamma": 99.51}, "sites": [["Cu", "2i", 0.237, 0.1209, 0.439], ["Cu", "2i", 0.2442, 0.1153, 0.9332], ["Cu", "2i", 0.249, 0.6402, 0.6851], ["Ag", "2i", 0.2635, 0.6241, 0.1945]], "relaxed_in": "r²SCAN", "starting_structure": "a calculated one from the Open Quantum Materials Database"}, "ground_state": {"method": "r²SCAN", "program": "dft", "energy_above_hull_meV_per_atom": 97, "magnetic_order": "none"}, "notes_on_the_results": {"notes": ["At Cu1, a coarser mesh of k-points changes the gradient by 10%.", "At Cu2, a coarser mesh of k-points changes the gradient by 15%.", "By Löwdin's projections, Cu1's d orbitals hold 9.82 electrons, and dxy + dx²−y² − (dxz + dyz)/2 − dz² is 0.00, with z along the axis of Vzz; Cu2's d orbitals hold 9.82 electrons, and dxy + dx²−y² − (dxz + dyz)/2 − dz² is 0.00, with z along the axis of Vzz; Cu3's d orbitals hold 9.82 electrons, and dxy + dx²−y² − (dxz + dyz)/2 − dz² is 0.00, with z along the axis of Vzz. These counts move charge from anions to cations, so they compare only between sites with like neighbours, and to about 0.03 electron. A positive imbalance makes Vzz more positive, but uneven p orbitals, which aren't counted, often outweigh it.", "At Ag, a coarser mesh of k-points may change the gradient by up to a quarter, or by 0.04 × 10²¹ V/m² where it is small.", "Where the asymmetry is near 1, Vzz's sign and axis say little.", "The remaining notes are on the crystal's structure and ground state.", "Another structure of this formula, one from OQMD in space group P4/nmm, lies 40 meV per atom below the crystal."]}, "run_times": {"this_property": ["r²SCAN single point with electric field gradients, 2 runs (8 atoms): 75 s (1,890 k-points) and 1.7 min (4,104 k-points) on 16 vCPUs (Intel Xeon).", "r²SCAN single point (8 atoms, 924 k-points): 46 s on 16 vCPUs (Intel Xeon).", "Together these used 59 vCPU-minutes."]}}